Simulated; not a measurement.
{"formula": "ScHf4Zr3N8", "space_group": "R-3m", "property": "relaxed structure and formation energy", "method": {"name": "r²SCAN", "program": "dft", "known_error": "On compounds other than oxides and halides in our tests, it missed measured formation enthalpies by 0.06 eV per atom and volumes by 1.6% on average. Its competing phases and elements may have used any of our builds. Put on one zero, their energies agreed within 0.13 meV per atom in nine of ten, but about one magnetic run in fifty ended in another state."}, "notes": ["A learned potential took the relaxation's first steps, and DFT finished it. No distortion of lower symmetry was looked for, except any that an order of spins or orbitals brings, so the crystal may be unstable against one.", "The values with spin–orbit coupling rest on a further run, with no atom moved. All the others leave it out.", "The hull is built from a list of measured and predicted phases of these elements, in the same method. Most of those were relaxed by a learned potential and then loosely by DFT, which in a few left the potential's cell as it was.", "In our tests the cohesive energies of 22 transition metals missed by 0.4 eV per atom on average, and a compound carries its elements' errors in proportion.", "The states at the Fermi level are averaged over about 0.1 eV.", "A label such as Hf1 counts that element's sites, in the structure's order.", "The formation energy is relative to hcp Sc (ferromagnetic in r²SCAN, unlike the real metal; the moments lower that metal by about 40 meV per Sc atom), hcp Hf, ω-Zr (lower in r²SCAN than its usual form) and N₂ molecules.", "Our list of phases has no other structure of this formula, so none was compared."], "values": {"formation_energy_eV_per_atom": -1.968, "energy_above_hull_meV_per_atom": 37, "cohesive_energy_eV_per_atom": 7.27, "band_gap_eV": 0.0, "states_at_fermi_level_per_eV_per_atom": 0.3, "unenhanced_sommerfeld_coefficient_mJ_per_K2_per_mol_of_atoms": 0.72, "density_g_per_cm3": 10.12, "volume_Å3_per_atom": 11.74, "magnetic_order": "none", "formation_energy_with_spin_orbit_eV_per_atom": -1.965, "band_gap_with_spin_orbit_eV": 0.0, "states_at_fermi_level_with_spin_orbit_per_eV_per_atom": 0.3, "dimensions_of_bonding": 3, "is_polar": false, "nearest_neighbours_Å": {"Hf–N": 2.24, "Sc–N": 2.28, "Zr–N": 2.3}, "neighbours": {"Sc": "6 N at 2.28 Å, 6 Zr at 3.21 Å and 6 Hf at 3.22 Å [ScN₆ octahedron]", "Hf1": "6 N at 2.27 Å, 6 Hf at 3.21 Å and 6 Zr at 3.22 Å [HfN₆ octahedron]", "Hf2": "6 N at 2.24 Å, 6 Hf at 3.21 Å, 4 Zr at 3.22 Å and 2 Sc at 3.22 Å [HfN₆ octahedron]", "Zr": "6 N (4 at 2.30 and 2 at 2.31 Å), 2 Sc at 3.21 Å, 4 Zr at 3.21 Å and 6 Hf at 3.22 Å [ZrN₆ octahedron]", "N1": "3 Hf at 2.24 Å and 3 Zr at 2.31 Å", "N2": "3 Hf (2 at 2.24 and 1 at 2.27 Å), 1 Sc at 2.28 Å and 2 Zr at 2.30 Å"}, "lowest_mixture_of_other_formulas": [{"formula": "HfZrN2", "space_group": "P6_3/mmc", "share_of_atoms": 0.75, "formation_energy_eV_per_atom": -1.97, "structure_is_from": "Alexandria"}, {"formula": "ScHfN2", "space_group": "R-3m", "share_of_atoms": 0.25, "formation_energy_eV_per_atom": -2.111, "structure_is_from": "Alexandria"}], "energy_above_that_mixture_meV_per_atom": 37}, "structure": {"cell": {"a": 6.425, "c": 15.762}, "sites": [["Sc", "3a", 0, 0, 0], ["Hf", "3b", 0, 0, 0.5], ["Hf", "9d", 0.5, 0, 0.5], ["Zr", "9e", 0.5, 0, 0], ["N", "6c", 0, 0, 0.2464], ["N", "18h", 0.1649, 0.8351, 0.0859]], "relaxed_in": "r²SCAN", "before_relaxation": {"source": "a calculated one from the Alexandria database", "space_group": "R-3m", "cell": {"a": 6.451, "c": 15.863}, "sites": [["Sc", "3a", 0, 0, 0], ["Hf", "3b", 0, 0, 0.5], ["Hf", "9d", 0.5, 0, 0.5], ["Zr", "9e", 0.5, 0, 0], ["N", "6c", 0, 0, 0.2453], ["N", "18h", 0.1647, 0.8353, 0.0868]]}}, "notes_on_the_results": {"notes": ["Through its 6 N, Sc shares edges with 6 Hf and 6 Zr, and corners with 6 Hf. Through its 6 N, Hf1 shares edges with 6 Hf and 6 Zr, and corners with 6 Sc. Through its 6 N, Hf2 shares edges with 2 Sc, 6 Hf and 4 Zr, and corners with 6 Zr. Through its 6 N, Zr shares edges with 2 Sc, 6 Hf and 4 Zr, and corners with 6 Hf.", "No lower state came from starting with parallel or opposed spins."]}, "run_times": {"relaxation_and_ground_state": ["The learned potential PET-MAD, first guess at the structure, which DFT may not use (16 atoms): 16 s on 4 vCPUs (AMD EPYC).", "r²SCAN single point, 5 runs (16 atoms): from 13 s (4×4×4 k-mesh, spin-polarised) to 71 s (6×6×6 k-mesh, spin-polarised, light settings) on 4 vCPUs, summing to 3.1 min.", "r²SCAN single point, 6 runs: from 15 s (16 atoms, 11×11×11 k-mesh) to 44 s (32 atoms, 108 k-points, spin-polarised, light settings) on 16 vCPUs (AMD EPYC), summing to 2.5 min.", "r²SCAN relaxation (16 atoms, 6×6×6 k-mesh, 5 steps): 8 s on 16 vCPUs (AMD EPYC).", "r²SCAN single point with band energies (16 atoms, 6×6×6 k-mesh, bands at 116 k-points): 11 s on 16 vCPUs (AMD EPYC).", "r²SCAN single point with density of states (16 atoms, 98 k-points, 784-point k-mesh for the density of states): 12 s on 16 vCPUs (AMD EPYC).", "r²SCAN+SOC single point with density of states (16 atoms, 98 k-points, 784-point k-mesh for the density of states): 33 s on 16 vCPUs (AMD EPYC).", "Together these used 71 vCPU-minutes."]}}